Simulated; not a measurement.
{"formula": "ZrTi2In", "space_group": "P4/mmm", "property": "magnetocrystalline anisotropy and orbital moments", "method": {"name": "r²SCAN with spin–orbit coupling, in the projected form, by second variation, summed by tetrahedra, without the spins' canting", "program": "dft", "known_error": "On 20 ferromagnetic metals in our tests, given their measured structures and orders, it had the measured easy direction for 16 and the anisotropy constant within a factor of two for 10, but another order can reverse its sign. r²SCAN has no unique form for spins that can tilt. On 60 random magnets with small cells, in the DFT code but with smearing, older PAW data and coarser k-meshes, the spin–orbit part in its multicollinear form, which we trust less, differed from the projected form's by a median of 21%, and had the other sign for 6."}, "notes": ["The anisotropy is for 0 K, and includes the dipolar energy. We haven't tested the orbital moments against measurements.", "The remaining notes are on the crystal's structure and ground state.", "r²SCAN can give a metal moments that are too large, or that the real one lacks, and can choose the wrong order."], "values": {"anisotropy_constant_MJ_per_m3": -0.63, "anisotropy_energy_meV_per_magnetic_atom": -0.16, "easy_plane_at_right_angles_to": "c", "direction_is_clear_of_the_k_point_error": true, "orbital_moments_μB": {"spins along c": {"Ti": -0.021}, "spins along a": {"Ti": -0.025}}}, "structure": {"cell": {"a": 4.312, "c": 4.264}, "sites": [["Zr", "1a", 0, 0, 0], ["Ti", "2e", 0, 0.5, 0.5], ["In", "1c", 0.5, 0.5, 0]], "relaxed_in": "r²SCAN", "starting_structure": "a calculated one from the Alexandria database"}, "ground_state": {"method": "r²SCAN", "program": "dft", "energy_above_hull_meV_per_atom": 14, "magnetic_order": "antiferromagnetic"}, "notes_on_the_results": {"notes": ["In the calculated order, spins are parallel out to 3.05 Å, and opposed in all of the Ti–Ti pairs at 4.26 Å and in none at 4.31 Å. The real crystal's pattern can be another.", "Spin–orbit coupling is added to the collinear state by second variation. In r²SCAN the spin moments within atomic spheres are Ti ±1.14 μB.", "The spins lie in the plane at right angles to c. Along c they cost 0.155 meV per magnetic atom more, so K = −0.63 MJ/m³, to within about 0.12 from the k-points and how they are summed.", "In meV per magnetic atom, the energy along a less that along c is made of −0.070 from spin–orbit coupling in second variation with smearing, −0.057 from removing the smearing and −0.028 from the dipolar fields between the atoms (without a sample's shape). Half the change in each element's spin–orbit energy is Zr −0.061, Ti +0.026, In −0.038. That splits what two elements cause together equally between them, and would add up to the first part if second order were exact. The shares leave out what removing the smearing adds, so they are at best a rough guide to which element causes the anisotropy.", "Orbital moments are means over a site's atoms, projected on orthogonalised (Löwdin) atomic orbitals, in second variation, and positive where parallel to the atom's spin.", "The dipolar part is summed over the spin density of the run without spin–orbit coupling. It leaves out each atom's field on itself, taking an atom to be all the points that lie nearest to it.", "In its projected form, r²SCAN sees the spin density only along the direction that is being tested, so a tilt of the spins away from that direction has no exchange field. Symmetry lets the spins cant when they lie along some of these directions. The projected form leaves out the energy of that canting, which can exceed the whole anisotropy, and reverse its sign.", "The finest k-mesh has 5,832 points. The directions' energies are summed on it by tetrahedra, which have no smearing but converge more slowly with the k-mesh. The density, the spin and orbital moments and the elements' shares have a Gaussian smearing of 0.1 eV. The PAW data and the cutoff, of 396 eV, are the defaults of the DFT code."]}, "run_times": {"this_property": ["r²SCAN single point (8 atoms, 216 k-points, spin-polarised): 15 s on 4 vCPUs (Intel Xeon).", "NumPy and SciPy, dipolar sum over the spin density: 3 s on 4 vCPUs (Intel Xeon).", "r²SCAN single point with force-theorem magnetic anisotropy, continued from the converged state, 2 runs (8 atoms, 216 k-points, spin-polarised): 87 s (1,728-point k-mesh for the non-self-consistent bands) and 2.6 min (5,832-point k-mesh for the non-self-consistent bands) on 4 vCPUs (Intel Xeon).", "Together these used 17 vCPU-minutes."]}}